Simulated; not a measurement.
{"formula": "CaMgPd2Al2", "space_group": "P-3m1", "property": "orbital make-up of the electronic states", "method": {"name": "r²SCAN, with Löwdin's projections of the states", "program": "our DFT code", "known_error": "In our tests on 61 crystals, our DFT code and VASP agreed within 0.05 eV on a centre and 1 point on a share nine times in ten, but another choice of orbitals often changes a share by 10 to 60% of itself, and typically moves a centre by 0.1 eV, or by 0.3 for an early metal's d and 0.7 for a metal's p."}, "notes": ["Our DFT code projects the states on free atoms' orbitals, made orthogonal by Löwdin's method, and our own script averages over energy, so counts and shares are approximate.", "A shell's centre is the mean energy of the middle 80% of its filled states, over all its element's atoms, and its marks are the means around their 10% and 90% points. Its count includes its share of the bonds, so a formally empty shell has one too.", "Energies are from the Fermi level, and states are counted down to −12 eV, or −17 for Al 3p. A shell may have gaps between its marks, so its centre is a mean and needn't be a level. Weight in a distant band can pull a mark far out, and the centre too.", "Densities of states are of both spins, and are converged to about 5%, except beside narrow peaks and in dips. Those at the Fermi level are averaged over about 0.1 eV, so beside a steep edge they take in its tail.", "The rest of the states lies in shells that aren't named, such as most elements' outer s, or in no orbital, as between the atoms. Most metals' empty p shells aren't projected on, so their neighbours' counts and shares take in part of that weight.", "The empty d shell of Ca is projected on for the shares, and not for the counts.", "The d shell of Ca is wide enough to take in part of the neighbours' states, so its weight at the Fermi level can be too high."], "values": {"filled_shells": {"Pd 4d": {"electrons_per_atom": 9.5, "centre_eV": -3.57, "lower_mark_eV": -4.8, "upper_mark_eV": -2.4}, "Al 3p": {"electrons_per_atom": 2.6, "centre_eV": -2.56, "lower_mark_eV": -5.5, "upper_mark_eV": -0.3}}, "states_at_the_fermi_level_per_eV_per_atom": 0.41, "mean_states_per_eV_per_atom_in_ranges_from_the_fermi_level": {"−1.5 to 0 eV": 0.41, "−0.3 to 0 eV": 0.45, "0 to 0.3 eV": 0.38, "0 to 1.5 eV": 0.39}, "shares_at_the_fermi_level_percent": {"Al 3p": 52, "Pd 4d": 15, "Ca 3d": 14, "the rest": 19}, "states_at_the_fermi_level_per_eV_per_atom_of_its_element": {"Ca 3d": 0.34, "Pd 4d": 0.18, "Al 3p": 0.64}}, "structure": {"cell": {"a": 4.392, "c": 6.982}, "sites": [["Ca", "1a", 0, 0, 0], ["Mg", "1b", 0, 0, 0.5], ["Pd", "2d", "1/3", "2/3", 0.3162], ["Al", "2d", "1/3", "2/3", 0.6929]], "relaxed_in": "r²SCAN", "starting_structure": "a calculated one from the Alexandria database"}, "ground_state": {"method": "r²SCAN", "program": "our DFT code", "energy_above_hull_meV_per_atom": 62, "magnetic_order": "none"}, "notes_on_the_results": {"notes": ["Within 1.5 eV of the Fermi level the density of states, per eV and atom and averaged over about 0.1 eV, is highest (0.47) at −0.20 eV. Within 1.5 eV of the Fermi level it is lowest (0.36) at −1.40 eV."]}, "run_times": {"this_property": ["Our DFT code, r²SCAN single point with density of states, 2 runs (6 atoms, 405 k-points, 2,890-point k-mesh for the density of states): 10 s each on 16 vCPUs (AMD EPYC).", "Of these, the runs added for the analysis of the shells (methods run: r²SCAN) used 2.7 vCPU-minutes.", "Of these, the runs added for the analysis of the Fermi level (methods run: r²SCAN) used 2.7 vCPU-minutes.", "A calculation may also rest on runs that weren't added for it."]}}